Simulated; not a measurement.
{"formula": "BaSrAuO3", "space_group": "C2/m", "property": "magnetic ground state among collinear orders", "method": {"name": "r²SCAN", "program": "dft", "known_error": "On insulators without a U in our tests, it told rightly whether a magnet has a net moment or is an antiferromagnet in 124 of 135, missed measured ordered moments by 0.4 μB on average, and gave an order to 9 of 22 that really have none. Its competing phases and elements may have used one too. Put on one zero, their energies agreed within 0.13 meV per atom in nine of ten, but about one magnetic run in fifty ended in another state."}, "notes": ["The moments are spins alone, and a site's is that within a sphere whose radius is about 0.4 of its atom's shortest bond.", "The ground state leaves out spin–orbit coupling, which may narrow its gap."], "caution": "Some of these results are doubtful; see the notes after them.", "values": {"magnetic_order": "antiferromagnetic", "kind_of_order_is_decided_in_this_method": false, "net_moment_μB_per_formula_unit": 0.0, "site_moments_μB": {"Au": [0.09, -0.09]}, "list_of_orders": [{"order": "the ground state's order (spins opposed in all of the Au–Au pairs at 4.38 Å)", "energy_meV_per_magnetic_atom": -11.2}, {"order": "no moments", "energy_meV_per_magnetic_atom": 0}]}, "structure": {"cell": {"a": 13.445, "b": 4.377, "c": 7.283, "beta": 105.53}, "sites": [["Ba", "4i", 0.1453, 0, 0.0747], ["Sr", "4i", 0.1467, 0, 0.5709], ["Au", "4i", 0.4982, 0, 0.7342], ["O", "4i", 0.0005, 0, 0.2682], ["O", "4i", 0.3375, 0, 0.6582], ["O", "4i", 0.3421, 0, 0.1844]], "relaxed_in": "r²SCAN", "starting_structure": "a calculated one from the Alexandria database"}, "ground_state": {"method": "r²SCAN", "program": "dft", "energy_above_hull_meV_per_atom": 78}, "notes_on_the_results": {"notes": ["By their coarse meshes of k-points, the list's energies can be several meV off.", "The magnetic order is undecided, since the lowest states are too close to rank with confidence. The values are for one of them. Spins are parallel out to 3.86 Å, and opposed in all of the Au–Au pairs at 4.38 Å and in all at 5.56 Å. The spins form alternating (110) layers, 4.1 Å apart. The pairs that O bridges at over 140° are Au–O–Au at 4.38 Å (179°), all opposed.", "No state is clearly lower than this one, of those found from 13 collinear starts. The list's distances and energies, per Au, are from rougher runs with fewer k-points, on the structure relaxed from parallel spins. With the full k-points, and relaxed only where that promised a gain, this state lies 1.5 meV per Au below the state without moments. Relaxing this order promised next to no gain, so its structure is the one to which the parallel start relaxed.", "Its bands and formation energy have no values with spin–orbit coupling, since the further runs for that didn't find the crystal's gap again, even without the coupling.", "In r²SCAN, a gap as narrow as this crystal's is often half the real one, or less."]}}